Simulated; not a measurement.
{"formula": "Ce2GeAt2", "space_group": "P-3m1", "property": "magnetic ground state among collinear orders", "method": {"name": "r²SCAN+rVV10", "program": "dft", "known_error": "On compounds of Ce, Yb and the actinides in our tests, it told rightly whether a magnet has a net moment or is an antiferromagnet in 29 of 41, and gave moments to 30 of 43 that have no magnetic order."}, "notes": ["The moments are spins alone, and a site's is that within a sphere whose radius is about 0.4 of its atom's shortest bond.", "The values with spin–orbit coupling rest on a further run, with no atom moved and the spins started along c. All the others leave it out. A small change in Ce's spin doesn't show that the coupling matters little.", "Nearly all the compounds of At from which the hull is built are copies of like elements' compounds, so a missing competing phase is likelier than usual.", "r²SCAN leaves the 4f electron of trivalent Ce at the Fermi level, which can make an insulator a metal. A partly filled 4f shell has several states in r²SCAN, and a calculation can end in one that is up to 0.1 eV per atom above the lowest. Spin–orbit coupling, left out unless a result names it, is strong in At. In our r²SCAN tests it raised four astatides' formation energies by 0.2 eV per At atom, lowered KAtF₄'s by as much, and narrowed the astatides' gaps by up to 0.9 eV.", "Beside the open 4f shell of trivalent Ce, Eu or Yb, the gap in r²SCAN+rVV10 usually opens at the 4f levels, and was 4 to 8 times too narrow in our tests on five oxides.", "The moment on Ce is the spin alone, without the orbital moment, which opposes the spin and is usually larger."], "caution": "Some of these results are doubtful; see the notes after them.", "values": {"magnetic_order": "antiferromagnetic", "kind_of_order_is_decided_in_this_method": false, "net_moment_μB_per_formula_unit": 0.0, "site_moments_μB": {"Ce": [1.02, -1.02]}, "with_spin_orbit": {"sizes_of_spin_moments_μB": {"Ce": 1.01}}, "without_it_on_the_same_k_points": {"sizes_of_spin_moments_μB": {"Ce": 1.02}}, "list_of_orders": [{"order": "the ground state's order (spins opposed in 1/3 of the Ce–Ce pairs at 4.12 Å, all at 6.04 Å and 2/3 at 8.20 Å)", "energy_meV_per_magnetic_atom": -251}, {"order": "spins opposed in 2/3 of the Ce–Ce pairs at 4.12 Å, 1/3 at 6.04 Å and 1/3 at 8.20 Å", "energy_meV_per_magnetic_atom": -251}, {"order": "spins opposed in 2/3 of the Ce–Ce pairs at 4.12 Å, none at 6.04 Å and 1/3 at 8.20 Å", "energy_meV_per_magnetic_atom": -250}, {"order": "spins opposed in 2/3 of the Ce–Ce pairs at 4.12 Å, none at 6.04 Å and 2/3 at 8.20 Å", "energy_meV_per_magnetic_atom": -250}, {"order": "spins opposed in all of the Ce–Ce pairs at 4.12 Å, all at 6.04 Å and all at 8.20 Å", "energy_meV_per_magnetic_atom": -4.9}, {"order": "parallel spins", "energy_meV_per_magnetic_atom": 0}]}, "structure": {"cell": {"a": 4.435, "c": 11.096}, "sites": [["Ce", "2d", "1/3", "2/3", 0.1481], ["Ge", "1a", 0, 0, 0], ["At", "2d", "1/3", "2/3", 0.6565]], "relaxed_in": "r²SCAN+rVV10", "starting_structure": "a guess, made by putting other elements into another crystal's structure, with its cell estimated from like compounds, by learned potentials and a fit to DFT's volumes"}, "ground_state": {"method": "r²SCAN+rVV10", "program": "dft", "energy_above_hull_meV_per_atom": 0}, "notes_on_the_results": {"notes": ["By their coarse meshes of k-points, the list's energies can be several meV off.", "Five compounds that might be among its lowest competing phases went uncalculated, so the energy above the hull may be too low.", "The magnetic order is undecided, since the states that were compared may fill their orbitals differently. The values are for the one that ends lowest. Spins are opposed in 1/3 of the Ce–Ce pairs at 4.17 Å and in 2/3 at 4.44 Å. The spins form alternating (101) layers, 3.6 Å apart.", "This is the lowest state found from ten collinear starts. The list's distances and energies, per Ce, are from rougher runs with fewer k-points, on the structure relaxed from parallel spins. With the two compared states relaxed and with the full k-points, this state lies 222 meV per Ce below parallel spins. The list leaves out further states, from −209 up.", "In our runs on such 4f spins, the parallel order and the best opposed one mostly lie within a few meV, so a difference this large probably comes from another filling of the 4f orbitals. So the order is in doubt."]}}